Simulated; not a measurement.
{"material": "amorphous Sn₀.₆Zn₀.₄O₁.₆ on Si", "family": "amorphous insulators on silicon, germanium and other cubic channels", "design": {"channel": "Si", "host": "Sn", "guest": "Zn", "share": 0.4, "nitrogen": 0}, "what": "one periodic stack of amorphous Sn₀.₆Zn₀.₄O₁.₆ and Si(001), with two interfaces", "formula": "Sn30Zn20O96Si88", "method": "A stack is periodic, with two abrupt interfaces on Si(001), and has no native oxide, interlayer, hydrogen or fixed charge. The insulator has just enough extra anions to take the electrons of the faces' cut bonds. The insulator was melted and quenched between the faces by the learned potential PET-MAD, with every mass set to 25 u, under restraints that keep the channel whole, its back bonds free of anions, the anions apart and the film unpolarised. Then r²SCAN relaxed it for up to about eight steps at one k-point, with the channel's inner planes held, and lined up the two sides by the potentials at their atoms. The insulator's edges are medians over 6 cells of the glass alone, which PET-MAD quenched and r²SCAN relaxed. They are from PBE0 with 1/ε∞ of exact exchange, in one snapshot of PET-MAD's zero-point and 300 K vibrations. The channel's edges are HSE06's at r²SCAN's lattice, with the valence edge raised as spin–orbit coupling raises r²SCAN's. The code is our DFT code, but for the channel's lattice and spin–orbit shift and the glass's ε∞, which are VASP's.", "check_against_measurements": {"summary": "This method failed its check, against internal photoemission from one group on 12 channels and photoemission from seven groups on silicon. Between channels, a change in the insulator's conduction edge over the channel's valence edge was 0.68 eV off (root mean square), where 0.5 was allowed and predicting no change gives 0.70. A change of insulator was 0.69 eV off for electrons, against 0.64, and 0.87 for holes, against 0.92. Without silica, both were about twice as far off as predicting no change. Against internal photoemission, the conduction edges of insulators other than silica lay 0.5 eV too low on silicon, on average, and 0.5 eV too high on germanium. Barriers for holes were 0.7 eV too high on average, and Al₂O₃'s and HfO₂'s on silicon 0.9 to 2.3 eV too high. Nine of the alloy channels weren't compared, SiGe among them. The channel's gap, which the barrier for electrons subtracts, is unchecked, as are the density, the permittivity and the bonds.", "properties": {}}, "caveats": ["The potential feels no long-range field, and it sets where the ions near the interface end up, and so the interface's dipole. Melting eight pairs again in r²SCAN moved their mean barriers by up to 0.7 eV, and the standard errors leave that out.", "A stack has a gap if r²SCAN gives it over 0.3 eV at its one k-point. The others are averaged in, and the mean is unsound if they are the majority.", "By our own rule, a cell is partly crystallised if its cations' strongest Bragg peak is over half a perfect crystal's. Glassy ones have 0.15 to 0.4 of it, and some lie between.", "The hybrid's gaps of these glasses can miss those of real films by about 2 eV either way. Silica's is 9.9 eV against a measured 8.9 (Afanas'ev and Stesmans, 2000)."], "this_stack": {"electron_barrier_ev": null, "hole_barrier_ev": null, "r2scan_gap_at_one_k_point_ev": 0.041}, "mean_of_all_stacks": {"electron_barrier_ev": null, "hole_barrier_ev": null, "percent_with_a_gap": 0.0}, "partly_crystallised": false, "strongest_bragg_peak_of_the_cations": 0.212, "mean_atom_of_the_channel_faces": {"bonds_to_insulator_anions": 2.125, "bonds_to_insulator_cations": 0.0, "bonds_along_the_face": 0.0, "share_with_under_four_bonds": 0.0}, "largest_force_left_ev_angstrom": 0.053, "quench_ps": 14.7, "structure_from_learned_potential": {"lattice_angstrom": [[10.88, 0.0, 0.0], [0.0, 10.88, 0.0], [0.0, 0.0, 32.473]], "sites_fractional": [["Si", 0.9783, 0.978, 0.4235], ["Si", 0.2769, 0.268, 0.418], ["Si", 0.0279, 0.5179, 0.4186], ["Si", 0.2172, 0.7431, 0.4133], ["Si", 0.5185, 0.0347, 0.4233], ["Si", 0.7138, 0.2591, 0.4232], ["Si", 0.4773, 0.4841, 0.4189], ["Si", 0.7833, 0.7553, 0.4206], ["Si", 0.1298, 0.373, 0.3768], ["Si", 0.3812, 0.1264, 0.3751], ["Si", 0.1118, 0.8841, 0.3732], ["Si", 0.3736, 0.6325, 0.378], ["Si", 0.6173, 0.3825, 0.3742], ["Si", 0.8693, 0.1347, 0.3845], ["Si", 0.629, 0.8768, 0.3835], ["Si", 0.8841, 0.6225, 0.3749], ["Si", 0.9976, 0.2479, 0.3377], ["Si", 0.251, 0.0023, 0.3349], ["Si", 0.9991, 0.7503, 0.3325], ["Si", 0.2526, 0.5019, 0.3352], ["Si", 0.5004, 0.2517, 0.3331], ["Si", 0.7511, 0.0033, 0.3387], ["Si", 0.5046, 0.7556, 0.3377], ["Si", 0.7515, 0.502, 0.3349], ["Si", 0.125, 0.125, 0.2932], ["Si", 0.375, 0.375, 0.2932], ["Si", 0.125, 0.625, 0.2932], ["Si", 0.375, 0.875, 0.2932], ["Si", 0.625, 0.125, 0.2932], ["Si", 0.875, 0.375, 0.2932], ["Si", 0.625, 0.625, 0.2932], ["Si", 0.875, 0.875, 0.2932], ["Si", 0.0, 0.0, 0.2513], ["Si", 0.25, 0.25, 0.2513], ["Si", 0.0, 0.5, 0.2513], ["Si", 0.25, 0.75, 0.2513], ["Si", 0.5, 0.0, 0.2513], ["Si", 0.75, 0.25, 0.2513], ["Si", 0.5, 0.5, 0.2513], ["Si", 0.75, 0.75, 0.2513], ["Si", 0.125, 0.375, 0.2094], ["Si", 0.375, 0.125, 0.2094], ["Si", 0.125, 0.875, 0.2094], ["Si", 0.375, 0.625, 0.2094], ["Si", 0.625, 0.375, 0.2094], ["Si", 0.875, 0.125, 0.2094], ["Si", 0.625, 0.875, 0.2094], ["Si", 0.875, 0.625, 0.2094], ["Si", 0.0, 0.25, 0.1675], ["Si", 0.25, 0.0, 0.1675], ["Si", 0.0, 0.75, 0.1675], ["Si", 0.25, 0.5, 0.1675], ["Si", 0.5, 0.25, 0.1675], ["Si", 0.75, 0.0, 0.1675], ["Si", 0.5, 0.75, 0.1675], ["Si", 0.75, 0.5, 0.1675], ["Si", 0.125, 0.125, 0.1256], ["Si", 0.375, 0.375, 0.1256], ["Si", 0.125, 0.625, 0.1256], ["Si", 0.375, 0.875, 0.1256], ["Si", 0.625, 0.125, 0.1256], ["Si", 0.875, 0.375, 0.1256], ["Si", 0.625, 0.625, 0.1256], ["Si", 0.875, 0.875, 0.1256], ["Si", 0.9982, 0.0024, 0.0838], ["Si", 0.2516, 0.2512, 0.0809], ["Si", 0.9973, 0.4998, 0.0816], ["Si", 0.2505, 0.7496, 0.0815], ["Si", 0.4994, 0.0001, 0.0833], ["Si", 0.7483, 0.2569, 0.0826], ["Si", 0.4988, 0.5005, 0.0823], ["Si", 0.7474, 0.7524, 0.0828], ["Si", 0.1254, 0.3787, 0.0383], ["Si", 0.3915, 0.1311, 0.0382], ["Si", 0.1173, 0.8733, 0.0414], ["Si", 0.3764, 0.6241, 0.0383], ["Si", 0.6243, 0.3807, 0.0385], ["Si", 0.8738, 0.1299, 0.0423], ["Si", 0.6268, 0.8831, 0.0399], ["Si", 0.8687, 0.6259, 0.0396], ["Si", 0.0166, 0.2264, 0.9994], ["Si", 0.1969, 0.996, 0.9889], ["Si", 0.9604, 0.7847, 0.0019], ["Si", 0.2405, 0.5149, 0.9942], ["Si", 0.5372, 0.2283, 0.9958], ["Si", 0.7548, 0.0128, 0.9965], ["Si", 0.5134, 0.7453, 0.9986], ["Si", 0.7211, 0.53, 0.997], ["O", 0.981, 0.4573, 0.4594], ["Zn", 0.0422, 0.0739, 0.5221], ["Sn", 0.8035, 0.7493, 0.7478], ["O", 0.8861, 0.0864, 0.6698], ["Sn", 0.4346, 0.5916, 0.541], ["O", 0.3016, 0.3371, 0.7118], ["O", 0.3109, 0.0687, 0.6808], ["O", 0.0398, 0.8061, 0.8773], ["O", 0.1606, 0.2552, 0.8228], ["O", 0.3735, 0.3791, 0.4275], ["O", 0.12, 0.0999, 0.7368], ["O", 0.3899, 0.44, 0.6364], ["O", 0.5064, 0.4879, 0.9009], ["Zn", 0.354, 0.7532, 0.6298], ["Sn", 0.0819, 0.8264, 0.8181], ["O", 0.8061, 0.3641, 0.6957], ["Zn", 0.6219, 0.3586, 0.8689], ["O", 0.6908, 0.5492, 0.6118], ["Zn", 0.2183, 0.7495, 0.5071], ["O", 0.7365, 0.3522, 0.4609], ["O", 0.8788, 0.8673, 0.4336], ["O", 0.339, 0.1464, 0.7631], ["Sn", 0.1849, 0.2685, 0.7593], ["O", 0.7578, 0.7638, 0.9073], ["O", 0.9392, 0.5851, 0.6522], ["O", 0.1097, 0.5992, 0.713], ["O", 0.8563, 0.8901, 0.0018], ["O", 0.8333, 0.7218, 0.5796], ["Sn", 0.3696, 0.3362, 0.9093], ["O", 0.3867, 0.79, 0.5258], ["Sn", 0.4062, 0.6103, 0.8632], ["O", 0.5842, 0.1796, 0.7272], ["O", 0.0894, 0.7653, 0.5443], ["O", 0.1086, 0.1154, 0.983], ["O", 0.6102, 0.6422, 0.5284], ["O", 0.7292, 0.2223, 0.8831], ["O", 0.4066, 0.628, 0.8011], ["Sn", 0.2442, 0.6283, 0.7645], ["Zn", 0.6437, 0.8811, 0.934], ["Sn", 0.1164, 0.6887, 0.918], ["O", 0.5295, 0.9784, 0.8999], ["Sn", 0.6669, 0.6011, 0.9117], ["O", 0.9231, 0.8224, 0.7892], ["Zn", 0.5841, 0.0089, 0.7585], ["O", 0.545, 0.0723, 0.8111], ["O", 0.0717, 0.5204, 0.8952], ["Zn", 0.9802, 0.4046, 0.5145], ["O", 0.2919, 0.7366, 0.8912], ["O", 0.5032, 0.2088, 0.6437], ["O", 0.4766, 0.8157, 0.9548], ["O", 0.7594, 0.49, 0.9501], ["O", 0.8404, 0.1562, 0.7634], ["Sn", 0.9605, 0.468, 0.7013], ["Sn", 0.587, 0.0506, 0.6158], ["Zn", 0.9589, 0.8463, 0.5716], ["O", 0.7204, 0.1494, 0.5962], ["O", 0.5529, 0.714, 0.8734], ["O", 0.4663, 0.1151, 0.5717], ["O", 0.6731, 0.4103, 0.7833], ["O", 0.5318, 0.5253, 0.463], ["O", 0.0912, 0.1427, 0.6196], ["Sn", 0.8625, 0.5252, 0.5951], ["Sn", 0.2646, 0.4986, 0.6746], ["O", 0.4689, 0.6659, 0.5966], ["O", 0.7616, 0.9619, 0.846], ["O", 0.1695, 0.632, 0.9736], ["Zn", 0.2576, 0.0047, 0.4666], ["Sn", 0.5031, 0.8052, 0.6899], ["O", 0.2612, 0.5749, 0.5281], ["O", 0.2438, 0.0383, 0.5261], ["O", 0.2139, 0.9233, 0.9447], ["O", 0.7387, 0.9283, 0.7487], ["Zn", 0.3854, 0.141, 0.8239], ["O", 0.4386, 0.9987, 0.4622], ["O", 0.6155, 0.6393, 0.9792], ["O", 0.621, 0.143, 0.4332], ["O", 0.2972, 0.462, 0.8644], ["O", 0.4962, 0.4136, 0.5478], ["O", 0.7771, 0.0062, 0.9432], ["O", 0.7148, 0.6778, 0.8012], ["Zn", 0.9148, 0.9051, 0.9129], ["Zn", 0.8562, 0.1767, 0.9225], ["Zn", 0.0955, 0.3756, 0.931], ["O", 0.9858, 0.773, 0.9518], ["Zn", 0.7912, 0.9553, 0.6905], ["O", 0.1266, 0.6298, 0.4268], ["O", 0.645, 0.1281, 0.9879], ["Sn", 0.3626, 0.9064, 0.9096], ["O", 0.029, 0.3241, 0.7317], ["Zn", 0.2397, 0.226, 0.5201], ["O", 0.0544, 0.0211, 0.4636], ["Zn", 0.8652, 0.0033, 0.7961], ["O", 0.9151, 0.3208, 0.607], ["O", 0.8957, 0.8032, 0.6971], ["O", 0.4722, 0.2515, 0.864], ["O", 0.8727, 0.5714, 0.7492], ["O", 0.8229, 0.4738, 0.5334], ["Sn", 0.4401, 0.3157, 0.5954], ["O", 0.3107, 0.9162, 0.6073], ["O", 0.9606, 0.2878, 0.9567], ["O", 0.6247, 0.9484, 0.6661], ["O", 0.629, 0.7053, 0.7239], ["O", 0.1809, 0.8721, 0.6901], ["Sn", 0.7287, 0.2844, 0.7431], ["O", 0.7262, 0.5014, 0.8627], ["Sn", 0.6325, 0.0832, 0.8633], ["O", 0.9824, 0.0722, 0.899], ["O", 0.2687, 0.2971, 0.5737], ["O", 0.244, 0.824, 0.4536], ["Sn", 0.1, 0.3275, 0.5979], ["O", 0.3335, 0.0444, 0.0003], ["Zn", 0.1518, 0.6307, 0.5757], ["O", 0.27, 0.427, 0.9541], ["Sn", 0.4213, 0.2053, 0.7002], ["O", 0.2103, 0.4474, 0.7799], ["Sn", 0.2602, 0.9758, 0.737], ["O", 0.2047, 0.6523, 0.6359], ["O", 0.2913, 0.0216, 0.8635], ["Sn", 0.1263, 0.4547, 0.8368], ["O", 0.7545, 0.6601, 0.4567], ["O", 0.04, 0.8714, 0.6267], ["Sn", 0.177, 0.9927, 0.641], ["Sn", 0.1261, 0.1153, 0.8654], ["O", 0.2009, 0.2508, 0.9032], ["O", 0.9554, 0.4175, 0.821], ["Sn", 0.3934, 0.9517, 0.5521], ["O", 0.4414, 0.9177, 0.7368], ["O", 0.1161, 0.4045, 0.655], ["Sn", 0.699, 0.5166, 0.4913], ["O", 0.1371, 0.643, 0.8165], ["O", 0.2433, 0.2007, 0.4606], ["Zn", 0.708, 0.794, 0.8479], ["Zn", 0.5537, 0.6298, 0.7705], ["Sn", 0.8106, 0.5125, 0.8073], ["O", 0.5752, 0.8935, 0.5802], ["O", 0.0575, 0.0102, 0.8181], ["Sn", 0.8938, 0.1354, 0.6106], ["O", 0.0612, 0.2569, 0.5348], ["O", 0.9295, 0.0215, 0.5627], ["O", 0.479, 0.2663, 0.9519], ["O", 0.3558, 0.6057, 0.7163], ["Zn", 0.9619, 0.1594, 0.7172], ["Sn", 0.0515, 0.7369, 0.6699], ["O", 0.2149, 0.8247, 0.7731], ["O", 0.0385, 0.4931, 0.5716], ["Sn", 0.649, 0.7132, 0.586]]}, "structure_after_r2scan": {"lattice_angstrom": [[10.88, 0.0, 0.0], [0.0, 10.88, 0.0], [0.0, 0.0, 32.473]], "sites_fractional": [["Si", 0.9777, 0.9727, 0.4229], ["Si", 0.2804, 0.2663, 0.4195], ["Si", 0.0256, 0.5167, 0.4208], ["Si", 0.2164, 0.7376, 0.414], ["Si", 0.5172, 0.027, 0.4263], ["Si", 0.7138, 0.2471, 0.4231], ["Si", 0.4786, 0.4811, 0.4219], ["Si", 0.7855, 0.7517, 0.421], ["Si", 0.1292, 0.3708, 0.3788], ["Si", 0.3821, 0.1228, 0.3765], ["Si", 0.113, 0.8796, 0.3735], ["Si", 0.3748, 0.6284, 0.3796], ["Si", 0.6177, 0.3793, 0.3762], ["Si", 0.8691, 0.1293, 0.3844], ["Si", 0.6275, 0.8728, 0.3845], ["Si", 0.8846, 0.6191, 0.3749], ["Si", 0.9974, 0.247, 0.3383], ["Si", 0.2505, 0.0012, 0.3355], ["Si", 0.9982, 0.7484, 0.3329], ["Si", 0.2516, 0.4999, 0.3366], ["Si", 0.4997, 0.2506, 0.3343], ["Si", 0.7492, 0.0003, 0.3393], ["Si", 0.5031, 0.753, 0.3382], ["Si", 0.7499, 0.4996, 0.3355], ["Si", 0.125, 0.125, 0.2932], ["Si", 0.375, 0.375, 0.2932], ["Si", 0.125, 0.625, 0.2932], ["Si", 0.375, 0.875, 0.2932], ["Si", 0.625, 0.125, 0.2932], ["Si", 0.875, 0.375, 0.2932], ["Si", 0.625, 0.625, 0.2932], ["Si", 0.875, 0.875, 0.2932], ["Si", 0.0, 0.0, 0.2513], ["Si", 0.25, 0.25, 0.2513], ["Si", 0.0, 0.5, 0.2513], ["Si", 0.25, 0.75, 0.2513], ["Si", 0.5, 0.0, 0.2513], ["Si", 0.75, 0.25, 0.2513], ["Si", 0.5, 0.5, 0.2513], ["Si", 0.75, 0.75, 0.2513], ["Si", 0.125, 0.375, 0.2094], ["Si", 0.375, 0.125, 0.2094], ["Si", 0.125, 0.875, 0.2094], ["Si", 0.375, 0.625, 0.2094], ["Si", 0.625, 0.375, 0.2094], ["Si", 0.875, 0.125, 0.2094], ["Si", 0.625, 0.875, 0.2094], ["Si", 0.875, 0.625, 0.2094], ["Si", 0.0, 0.25, 0.1675], ["Si", 0.25, 0.0, 0.1675], ["Si", 0.0, 0.75, 0.1675], ["Si", 0.25, 0.5, 0.1675], ["Si", 0.5, 0.25, 0.1675], ["Si", 0.75, 0.0, 0.1675], ["Si", 0.5, 0.75, 0.1675], ["Si", 0.75, 0.5, 0.1675], ["Si", 0.125, 0.125, 0.1256], ["Si", 0.375, 0.375, 0.1256], ["Si", 0.125, 0.625, 0.1256], ["Si", 0.375, 0.875, 0.1256], ["Si", 0.625, 0.125, 0.1256], ["Si", 0.875, 0.375, 0.1256], ["Si", 0.625, 0.625, 0.1256], ["Si", 0.875, 0.875, 0.1256], ["Si", 0.9998, 0.0003, 0.0843], ["Si", 0.2526, 0.2493, 0.0817], ["Si", 0.9983, 0.4988, 0.0823], ["Si", 0.251, 0.7475, 0.0821], ["Si", 0.5012, 0.9987, 0.0847], ["Si", 0.7494, 0.2552, 0.0832], ["Si", 0.4989, 0.4993, 0.0828], ["Si", 0.7488, 0.7507, 0.0831], ["Si", 0.1241, 0.3747, 0.0398], ["Si", 0.3939, 0.1304, 0.0412], ["Si", 0.1185, 0.8699, 0.0423], ["Si", 0.3733, 0.6195, 0.0388], ["Si", 0.6248, 0.3784, 0.0397], ["Si", 0.8728, 0.1258, 0.0433], ["Si", 0.6257, 0.8803, 0.0409], ["Si", 0.8715, 0.6237, 0.04], ["Si", 0.0168, 0.2221, 0.0018], ["Si", 0.2024, 0.9941, 0.9915], ["Si", 0.9627, 0.7823, 0.0026], ["Si", 0.2384, 0.5055, 0.9952], ["Si", 0.539, 0.2238, 0.9979], ["Si", 0.7549, 0.0075, 0.9977], ["Si", 0.513, 0.7401, 0.0014], ["Si", 0.7216, 0.5273, 0.9993], ["O", 0.9695, 0.4648, 0.4627], ["Zn", 0.0536, 0.0549, 0.5222], ["Sn", 0.8027, 0.7355, 0.7467], ["O", 0.9031, 0.0619, 0.6694], ["Sn", 0.458, 0.5715, 0.5296], ["O", 0.3143, 0.3164, 0.7172], ["O", 0.3223, 0.0567, 0.6797], ["O", 0.0364, 0.7882, 0.8769], ["O", 0.1442, 0.2453, 0.8243], ["O", 0.3752, 0.3765, 0.432], ["O", 0.1245, 0.0828, 0.7368], ["O", 0.4267, 0.3824, 0.6508], ["O", 0.4934, 0.4879, 0.9063], ["Zn", 0.3779, 0.7261, 0.6209], ["Sn", 0.082, 0.8106, 0.8176], ["O", 0.8046, 0.348, 0.7004], ["Zn", 0.6278, 0.3323, 0.8547], ["O", 0.7084, 0.4993, 0.6143], ["Zn", 0.2253, 0.7159, 0.5035], ["O", 0.743, 0.3367, 0.4616], ["O", 0.8794, 0.8632, 0.4351], ["O", 0.3283, 0.1131, 0.7733], ["Sn", 0.1938, 0.2474, 0.7613], ["O", 0.7548, 0.7427, 0.9086], ["O", 0.9568, 0.5537, 0.6539], ["O", 0.1174, 0.5815, 0.7146], ["O", 0.8588, 0.8871, 0.0038], ["O", 0.8545, 0.6782, 0.584], ["Sn", 0.3757, 0.3287, 0.9099], ["O", 0.403, 0.7595, 0.5214], ["Sn", 0.4009, 0.6007, 0.8644], ["O", 0.573, 0.1692, 0.7242], ["O", 0.1121, 0.7388, 0.546], ["O", 0.1155, 0.1152, 0.9876], ["O", 0.6397, 0.6166, 0.5292], ["O", 0.735, 0.2073, 0.8818], ["O", 0.4036, 0.6231, 0.8025], ["Sn", 0.2445, 0.6131, 0.7653], ["Zn", 0.6468, 0.8653, 0.9345], ["Sn", 0.1103, 0.6733, 0.9187], ["O", 0.5334, 0.9651, 0.9001], ["Sn", 0.6593, 0.582, 0.9123], ["O", 0.9215, 0.8031, 0.7896], ["Zn", 0.5811, 0.9983, 0.755], ["O", 0.5652, 0.0635, 0.8104], ["O", 0.0718, 0.5037, 0.8967], ["Zn", 0.9996, 0.3852, 0.5141], ["O", 0.2887, 0.7233, 0.8952], ["O", 0.5115, 0.171, 0.6301], ["O", 0.4779, 0.8093, 0.9573], ["O", 0.7563, 0.4825, 0.9528], ["O", 0.8463, 0.1352, 0.7627], ["Sn", 0.9582, 0.4517, 0.706], ["Sn", 0.6042, 0.0091, 0.6082], ["Zn", 0.9724, 0.8108, 0.5713], ["O", 0.7407, 0.1158, 0.5972], ["O", 0.5477, 0.7046, 0.8745], ["O", 0.5075, 0.0556, 0.558], ["O", 0.6811, 0.3668, 0.792], ["O", 0.5373, 0.5198, 0.4667], ["O", 0.1112, 0.115, 0.6176], ["Sn", 0.8829, 0.4867, 0.5961], ["Sn", 0.2809, 0.478, 0.6771], ["O", 0.4788, 0.6103, 0.5919], ["O", 0.7752, 0.9377, 0.8493], ["O", 0.1617, 0.6197, 0.975], ["Zn", 0.2489, 0.0004, 0.4625], ["Sn", 0.5096, 0.7978, 0.6853], ["O", 0.2794, 0.5478, 0.5248], ["O", 0.2455, 0.0236, 0.5242], ["O", 0.2211, 0.924, 0.9473], ["O", 0.7396, 0.9134, 0.7478], ["Zn", 0.3998, 0.1173, 0.8271], ["O", 0.4373, 0.9895, 0.466], ["O", 0.6161, 0.6353, 0.9835], ["O", 0.6195, 0.1349, 0.4361], ["O", 0.2957, 0.4496, 0.865], ["O", 0.5177, 0.3928, 0.5422], ["O", 0.7755, 0.9963, 0.9443], ["O", 0.7065, 0.6647, 0.7998], ["Zn", 0.9157, 0.896, 0.9102], ["Zn", 0.8608, 0.1694, 0.9222], ["Zn", 0.1025, 0.3571, 0.9315], ["O", 0.9871, 0.77, 0.9525], ["Zn", 0.797, 0.9389, 0.6893], ["O", 0.1264, 0.6261, 0.4306], ["O", 0.6484, 0.1251, 0.99], ["Sn", 0.3648, 0.8929, 0.9113], ["O", 0.0381, 0.3077, 0.7315], ["Zn", 0.261, 0.213, 0.5205], ["O", 0.0559, 0.0153, 0.4628], ["Zn", 0.8679, 0.9848, 0.7956], ["O", 0.9366, 0.2932, 0.6095], ["O", 0.9034, 0.7816, 0.6966], ["O", 0.4747, 0.2425, 0.8643], ["O", 0.8682, 0.5561, 0.7504], ["O", 0.8388, 0.4425, 0.5348], ["Sn", 0.4721, 0.3195, 0.594], ["O", 0.3315, 0.8926, 0.6011], ["O", 0.9619, 0.2784, 0.958], ["O", 0.6272, 0.9413, 0.6669], ["O", 0.6299, 0.6944, 0.7208], ["O", 0.1958, 0.8536, 0.6894], ["Sn", 0.7242, 0.2566, 0.7446], ["O", 0.715, 0.4861, 0.863], ["Sn", 0.6465, 0.0611, 0.8641], ["O", 0.9898, 0.0626, 0.9014], ["O", 0.2991, 0.2798, 0.5749], ["O", 0.2464, 0.8165, 0.455], ["Sn", 0.1231, 0.3004, 0.5974], ["O", 0.3387, 0.0381, 0.0048], ["Zn", 0.1764, 0.6007, 0.575], ["O", 0.27, 0.4145, 0.9562], ["Sn", 0.4309, 0.2093, 0.6854], ["O", 0.212, 0.4318, 0.7813], ["Sn", 0.2677, 0.9632, 0.7369], ["O", 0.2281, 0.6257, 0.6364], ["O", 0.2952, 0.0042, 0.8652], ["Sn", 0.1239, 0.4408, 0.8371], ["O", 0.7596, 0.6563, 0.4576], ["O", 0.058, 0.8439, 0.6257], ["Sn", 0.2004, 0.9646, 0.6378], ["Sn", 0.1317, 0.1018, 0.8656], ["O", 0.2105, 0.2341, 0.9045], ["O", 0.9501, 0.4149, 0.823], ["Sn", 0.3961, 0.9285, 0.5401], ["O", 0.4457, 0.8924, 0.7362], ["O", 0.1522, 0.373, 0.6529], ["Sn", 0.7295, 0.502, 0.4896], ["O", 0.1388, 0.6289, 0.8179], ["O", 0.2472, 0.1939, 0.4615], ["Zn", 0.7053, 0.7735, 0.8487], ["Zn", 0.5357, 0.6418, 0.7662], ["Sn", 0.8023, 0.5009, 0.808], ["O", 0.609, 0.8342, 0.5885], ["O", 0.0571, 0.9929, 0.8203], ["Sn", 0.9143, 0.1061, 0.6099], ["O", 0.0811, 0.238, 0.5357], ["O", 0.9485, 0.9891, 0.5629], ["O", 0.4771, 0.2563, 0.9542], ["O", 0.3671, 0.588, 0.7194], ["Zn", 0.9703, 0.144, 0.7162], ["Sn", 0.0635, 0.7153, 0.67], ["O", 0.2151, 0.8104, 0.7727], ["O", 0.0601, 0.4662, 0.5724], ["Sn", 0.6669, 0.6622, 0.5888]]}, "definitions": "The barrier for holes is the channel's valence edge less the insulator's, and that for electrons is the insulator's conduction edge less the channel's. By our own rule, the glass's valence edge passes over one filled level for every 20 anions, which in oxides usually puts it 0.2 to 0.7 eV under the highest, and with nitrogen can put it further. Its conduction edge passes over up to as many empty levels that are spread over fewer than ten atoms.", "notes_on_the_results": {"why_null": "Most of this design's stacks have no gap, so charge can cross their interfaces and pin the line-up. The mean barriers are left null, as are those of each stack with no gap."}, "run_times": ["r²SCAN and HSE06 on the channel's crystal in our DFT code (8 atoms): 26 s on 16 vCPUs (Intel Xeon).", "melt, quench and vibrations of the glass with PET-MAD, 6 runs (117 atoms): 1,052 to 2,542 s each on 4 vCPUs (AMD EPYC, Intel Xeon).", "r²SCAN relaxation of the glass in our DFT code, 6 runs (117 atoms): 129 to 874 s each on 16 vCPUs (AMD EPYC, Intel Xeon).", "levels of the glass in our DFT code, once with HSE06 and twice with dielectric-dependent PBE0, 6 runs (117 atoms): 450 to 841 s each on 16 vCPUs (AMD EPYC, Intel Xeon).", "melt and quench of the insulator on the channel with PET-MAD, 10 runs (234 atoms): 573 to 1,590 s each on 16 vCPUs (AMD EPYC, Intel Xeon).", "r²SCAN relaxation of the stack in our DFT code, 10 runs (234 atoms): 119 to 229 s each on 16 vCPUs (AMD EPYC, Intel Xeon)."]}